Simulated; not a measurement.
{"material": "amorphous SiO₂/largely crystalline HfO₂ with an oxide layer of 75% Ge and 25% Zr", "family": "dipole layers between amorphous silica and largely crystalline hafnia", "design": {"dopant": "Zr", "codopant": "Ge", "share": 75}, "added_cations_1e14_per_cm2": {"Ge": 5.44, "Zr": 1.81}, "method": "Learned potentials made this structure. NEP89 quenched the two films, and PET-MAD relaxed them, and then, with every mass set to 25 u, melted the middle of the stack at 5000 K, held it at 3200 K for 4.5 ps, cooled it to 1400 K in 9 ps and then to 100 K, and relaxed it. r²SCAN at 500 eV (PAW, Γ point, dipole correction) then relaxed it for up to 12 steps, towards 0.12 eV/Å. Atoms tagged 0 stayed where the potentials put them, and those tagged 2 moved as one body. The undoped stacks' and crystalline oxides' values were calculated beforehand in the DFT code, with the same PAW files. A threshold shift is the vacuum step of a blank, which is the same stack with a layer of HfO₂, less this stack's.", "check_against_measurements": "This method missed its check: for six elements, differences between mean shifts were 0.32 V off, where 0.25 was allowed and predicting no change gives 0.44. That supports a large change's direction, and not its size. The other quantities are unchecked. No measured shift was compared for Ge. No measured shift was compared for Zr.", "limits": "There is no silicon channel, gate metal or fixed charge, and the layer was put at the interface by hand. The potentials have no explicit long-range electrostatics. PET-MAD's energies favour large dipoles more than r²SCAN's do, so it probably exaggerates differences between layers. The slab's free faces can set its gap. The melt's height is fixed by an assumed volume for each oxide, which the added thickness mostly repeats.", "note": "This is one small glass. Its step scatters from glass to glass by 0.6 to 1.2 V, depending on the layer, so only the mean of many is a prediction. A state's shares are as the DFT code divides it among the atoms, and another division would give other shares.", "zero_of_the_shifts": "The blank only adds HfO₂ to HfO₂, which should shift nothing, yet its vacuum step lies 0.26 ± 0.05 V from that of the stack with no layer, for an unknown cause. So the zero of these shifts is unsure by about that much, and those from the blank were mostly more negative than the measured ones. This layer's mean shift is negative from the blank and positive from the stack with no layer, so the calculation doesn't show which way it moves a threshold.", "threshold_shift_of_all_cells_V": {"mean": -0.076, "standard_error": 0.07, "cells": 124, "mean_from_the_stack_with_no_layer": 0.179}, "r2SCAN": {"vacuum_step_hafnia_less_silica_eV": -0.825, "slab_gap_eV": 4.011, "highest_filled_state_shares": {"O": 0.95, "Si": 0.0, "Hf": 0.04, "Ge": 0.01, "Zr": 0.0}, "lowest_empty_state_shares": {"O": 0.51, "Si": 0.01, "Hf": 0.23, "Ge": 0.19, "Zr": 0.06}, "threshold_shift_V": -0.759, "largest_force_left_eV_per_angstrom": 0.109, "dopants": {"Ge": {"effective_coordination_number": 3.97, "oxygen_bond_angstrom": 1.773, "share_of_its_oxygens_on_Si": 0.26, "share_of_its_oxygens_on_Hf": 0.65}, "Zr": {"effective_coordination_number": 4.95, "oxygen_bond_angstrom": 2.076, "share_of_its_oxygens_on_Si": 0.58, "share_of_its_oxygens_on_Hf": 0.25}}, "Si_O_Si_bridges": 42, "oxygens_on_one_Si": 12, "O_O_bonds": 0}, "structure_from_the_learned_potentials": {"cell_angstrom": [10.5, 10.5, 29.0], "elements": "O O Si O O O O Si O O O Si O O O Si O Si Si O O O O O O O Si O Si Si O O O Si O O Si O Si O Si O O O O Si O O Si O Si O O O O Si O O Si O O Si Si O O Si Si O Si Si O O O Hf O Hf O Hf Hf Hf Hf Hf O O O O O Hf O O O O O O O Hf O Hf O Hf O Hf O O Hf O Hf O Hf O O O Hf O O O O Hf O O O O O Hf O Hf Hf O O O Hf O Hf O O O O Hf O Hf O O O O O Ge O Ge Ge O O O O O O Zr O O Ge Ge O O O Zr Ge O O O", "tags": "011101100111100111110100110110010101000001100110000011000111101100001101111222121222221211121211222122211122121111222122121211211211111122222121111111111111111111111111", "positions_angstrom": [[8.967, 6.445, 8.173], [9.992, 0.281, 13.249], [2.087, 2.916, 11.348], [4.959, 6.574, 9.849], [9.405, 0.626, 8.059], [8.829, 7.356, 12.173], [9.092, 5.181, 10.351], [9.169, 3.607, 6.304], [5.308, 5.463, 5.346], [3.707, 9.426, 16.619], [7.171, 0.196, 12.795], [8.195, 6.257, 11.197], [5.263, 8.22, 11.538], [7.286, 8.563, 7.937], [1.901, 3.538, 7.586], [10.451, 10.235, 14.698], [7.999, 10.077, 10.34], [2.01, 4.342, 8.932], [9.362, 10.295, 9.483], [3.141, 9.344, 9.753], [4.008, 9.13, 7.426], [3.589, 4.69, 9.117], [6.119, 5.39, 7.778], [0.86, 5.498, 8.846], [4.566, 0.056, 11.528], [8.793, 2.071, 11.79], [3.455, 10.267, 8.421], [9.15, 3.339, 15.159], [3.837, 9.167, 11.217], [6.698, 5.622, 6.226], [3.082, 10.198, 5.264], [10.43, 0.427, 10.537], [2.336, 0.606, 7.598], [10.177, 1.226, 11.938], [7.866, 4.524, 5.879], [1.06, 2.031, 12.213], [9.377, 0.523, 6.432], [7.292, 7.122, 5.87], [1.704, 3.716, 5.984], [3.676, 7.601, 5.13], [1.979, 0.696, 6.003], [2.616, 8.594, 12.106], [6.691, 5.774, 11.728], [3.804, 6.419, 7.31], [4.608, 0.813, 8.944], [3.392, 4.828, 13.124], [6.172, 2.001, 11.082], [8.884, 2.026, 5.98], [8.414, 7.812, 8.848], [9.402, 3.874, 7.889], [4.685, 5.792, 8.501], [0.396, 0.261, 5.855], [1.37, 3.29, 9.97], [2.303, 4.351, 12.053], [2.661, 4.949, 5.421], [9.754, 5.168, 8.794], [0.123, 4.007, 5.622], [7.046, 5.078, 14.678], [7.269, 1.736, 12.314], [4.145, 6.1, 12.46], [7.559, 7.391, 10.139], [7.172, 8.71, 6.303], [7.554, 3.546, 14.896], [3.51, 2.277, 10.944], [8.358, 9.813, 5.934], [4.127, 9.036, 5.809], [3.829, 6.07, 5.727], [2.122, 2.226, 5.427], [5.292, 6.542, 11.422], [4.77, 1.343, 10.556], [5.762, 9.239, 5.637], [9.724, 8.742, 9.069], [7.414, 4.442, 20.216], [3.815, 3.406, 18.378], [4.256, 9.156, 14.058], [3.855, 9.45, 22.335], [0.353, 5.569, 23.815], [2.102, 1.614, 23.438], [6.168, 5.628, 16.358], [7.35, 4.206, 22.345], [5.637, 6.059, 19.813], [2.103, 6.866, 23.443], [9.093, 5.616, 21.863], [7.355, 8.014, 23.87], [9.091, 0.366, 21.852], [0.353, 8.012, 23.866], [3.769, 9.834, 20.272], [0.352, 4.203, 22.34], [7.322, 9.678, 20.199], [2.256, 7.491, 18.1], [7.509, 1.661, 19.827], [5.606, 8.336, 22.054], [9.379, 9.093, 15.098], [2.102, 5.615, 21.86], [0.649, 4.407, 16.483], [0.406, 8.542, 18.398], [7.35, 2.761, 23.867], [7.352, 9.452, 22.335], [9.099, 3.09, 22.051], [9.201, 5.618, 19.756], [9.102, 8.336, 22.051], [0.352, 9.451, 22.336], [7.347, 0.319, 23.809], [0.402, 4.576, 20.216], [7.201, 8.668, 18.423], [9.088, 9.59, 18.18], [9.098, 1.616, 23.437], [5.601, 3.09, 22.054], [3.85, 8.656, 18.643], [5.604, 5.618, 21.861], [5.513, 2.273, 18.446], [4.466, 4.013, 16.4], [7.314, 3.208, 18.486], [4.891, 6.975, 15.683], [3.854, 0.316, 23.808], [2.104, 3.087, 22.048], [0.353, 2.759, 23.86], [9.316, 0.609, 19.684], [5.6, 0.367, 21.85], [3.853, 8.011, 23.865], [3.832, 7.09, 20.08], [2.103, 8.336, 22.051], [4.488, 3.664, 13.462], [5.604, 6.865, 23.448], [1.536, 9.767, 14.524], [1.633, 6.122, 16.401], [5.6, 1.612, 23.438], [6.97, 3.34, 16.417], [2.527, 2.182, 17.483], [0.344, 0.319, 23.808], [5.578, 0.778, 19.82], [9.155, 2.257, 17.923], [2.122, 5.926, 19.755], [7.576, 6.999, 19.586], [0.187, 9.575, 20.244], [1.992, 10.113, 18.426], [7.349, 5.569, 23.825], [9.101, 6.867, 23.447], [3.849, 2.759, 23.867], [3.853, 4.203, 22.342], [2.1, 0.364, 21.855], [5.483, 7.453, 18.244], [3.852, 5.569, 23.817], [3.877, 4.516, 20.179], [7.665, 7.144, 16.594], [2.127, 0.726, 19.962], [6.575, 9.378, 16.128], [9.707, 3.571, 16.832], [4.985, 8.729, 15.582], [7.057, 2.637, 13.653], [3.223, 1.658, 14.958], [0.224, 6.996, 19.637], [0.282, 0.705, 15.956], [6.963, 8.137, 13.824], [5.805, 4.837, 18.259], [7.363, 8.931, 11.962], [8.786, 4.749, 17.929], [5.554, 9.936, 18.409], [3.718, 3.294, 15.028], [7.831, 8.333, 15.288], [2.565, 5.05, 18.025], [0.588, 1.568, 19.841], [3.557, 1.774, 19.862], [2.284, 0.61, 16.39], [2.616, 8.538, 13.861], [2.11, 7.154, 14.701], [2.641, 4.746, 14.612], [0.114, 7.278, 16.854]]}, "structure_after_r2SCAN": {"cell_angstrom": [10.5, 10.5, 29.0], "elements": "O O Si O O O O Si O O O Si O O O Si O Si Si O O O O O O O Si O Si Si O O O Si O O Si O Si O Si O O O O Si O O Si O Si O O O O Si O O Si O O Si Si O O Si Si O Si Si O O O Hf O Hf O Hf Hf Hf Hf Hf O O O O O Hf O O O O O O O Hf O Hf O Hf O Hf O O Hf O Hf O Hf O O O Hf O O O O Hf O O O O O Hf O Hf Hf O O O Hf O Hf O O O O Hf O Hf O O O O O Ge O Ge Ge O O O O O O Zr O O Ge Ge O O O Zr Ge O O O", "tags": "011101100111100111110100110110010101000001100110000011000111101100001101111222121222221211121211222122211122121111222122121211211211111122222121111111111111111111111111", "positions_angstrom": [[8.967, 6.445, 8.173], [10.156, 0.207, 13.2], [2.183, 2.918, 11.35], [4.992, 6.553, 9.855], [9.405, 0.626, 8.059], [8.942, 7.35, 12.13], [9.105, 5.155, 10.346], [9.169, 3.607, 6.304], [5.308, 5.463, 5.346], [3.921, 9.37, 16.578], [7.256, 0.178, 12.805], [8.251, 6.255, 11.198], [5.332, 8.223, 11.518], [7.286, 8.563, 7.937], [1.901, 3.538, 7.586], [10.65, 10.237, 14.668], [8.067, 10.076, 10.344], [2.013, 4.349, 8.93], [9.415, 10.278, 9.469], [3.171, 9.34, 9.753], [4.008, 9.13, 7.426], [3.589, 4.7, 9.109], [6.119, 5.39, 7.778], [0.86, 5.498, 8.846], [4.615, 0.055, 11.517], [8.914, 2.005, 11.753], [3.455, 10.267, 8.421], [9.38, 3.254, 15.132], [3.906, 9.159, 11.199], [6.698, 5.622, 6.226], [3.082, 10.198, 5.264], [10.536, 0.375, 10.491], [2.336, 0.606, 7.598], [10.302, 1.168, 11.9], [7.866, 4.524, 5.879], [1.174, 1.986, 12.185], [9.377, 0.523, 6.432], [7.292, 7.122, 5.87], [1.704, 3.716, 5.984], [3.676, 7.601, 5.13], [1.979, 0.696, 6.003], [2.705, 8.578, 12.1], [6.75, 5.791, 11.742], [3.804, 6.419, 7.31], [4.608, 0.813, 8.944], [3.517, 4.794, 13.142], [6.269, 1.96, 11.066], [8.884, 2.026, 5.98], [8.414, 7.812, 8.848], [9.402, 3.874, 7.889], [4.685, 5.792, 8.501], [0.396, 0.261, 5.855], [1.425, 3.301, 9.995], [2.4, 4.33, 12.09], [2.661, 4.949, 5.421], [9.754, 5.168, 8.794], [0.123, 4.007, 5.622], [7.326, 5.044, 14.667], [7.385, 1.705, 12.292], [4.214, 6.101, 12.475], [7.586, 7.388, 10.148], [7.172, 8.71, 6.303], [7.788, 3.496, 14.878], [3.614, 2.312, 10.93], [8.358, 9.813, 5.934], [4.127, 9.036, 5.809], [3.829, 6.07, 5.727], [2.122, 2.226, 5.427], [5.346, 6.544, 11.426], [4.84, 1.336, 10.548], [5.762, 9.239, 5.637], [9.739, 8.728, 9.031], [7.658, 4.425, 20.184], [4.049, 3.384, 18.336], [4.426, 9.078, 14.016], [4.102, 9.457, 22.303], [0.601, 5.576, 23.783], [2.35, 1.62, 23.407], [6.424, 5.597, 16.331], [7.598, 4.213, 22.313], [5.868, 6.039, 19.778], [2.351, 6.872, 23.411], [9.341, 5.623, 21.832], [7.603, 8.02, 23.838], [9.338, 0.372, 21.82], [0.6, 8.018, 23.834], [3.989, 9.832, 20.232], [0.6, 4.21, 22.309], [7.559, 9.66, 20.172], [2.484, 7.468, 18.079], [7.735, 1.634, 19.803], [5.853, 8.342, 22.023], [9.561, 9.138, 15.132], [2.349, 5.622, 21.828], [0.861, 4.37, 16.48], [0.647, 8.525, 18.352], [7.598, 2.768, 23.836], [7.6, 9.459, 22.304], [9.347, 3.096, 22.02], [9.436, 5.596, 19.726], [9.35, 8.342, 22.02], [0.599, 9.458, 22.305], [7.595, 0.326, 23.778], [0.646, 4.576, 20.184], [7.436, 8.655, 18.414], [9.324, 9.565, 18.164], [9.346, 1.622, 23.406], [5.849, 3.096, 22.022], [4.085, 8.635, 18.611], [5.852, 5.624, 21.83], [5.748, 2.26, 18.431], [4.736, 3.956, 16.355], [7.546, 3.173, 18.469], [5.124, 6.925, 15.657], [4.102, 0.323, 23.776], [2.352, 3.093, 22.017], [0.601, 2.766, 23.829], [9.551, 0.605, 19.646], [5.848, 0.373, 21.818], [4.101, 8.017, 23.834], [4.064, 7.086, 20.048], [2.351, 8.343, 22.019], [4.672, 3.664, 13.405], [5.852, 6.872, 23.416], [1.712, 9.698, 14.523], [1.848, 6.078, 16.381], [5.848, 1.618, 23.406], [7.21, 3.287, 16.394], [2.788, 2.174, 17.384], [0.592, 0.325, 23.776], [5.793, 0.764, 19.789], [9.384, 2.201, 17.91], [2.353, 5.915, 19.726], [7.819, 6.976, 19.549], [0.47, 9.578, 20.201], [2.234, 10.105, 18.363], [7.597, 5.576, 23.794], [9.349, 6.873, 23.416], [4.097, 2.765, 23.836], [4.1, 4.209, 22.31], [2.347, 0.37, 21.824], [5.725, 7.434, 18.22], [4.1, 5.575, 23.785], [4.131, 4.511, 20.141], [7.903, 7.13, 16.56], [2.348, 0.69, 19.926], [6.76, 9.362, 16.093], [9.932, 3.507, 16.805], [5.188, 8.678, 15.535], [7.238, 2.628, 13.623], [3.556, 1.562, 14.909], [0.443, 6.979, 19.583], [0.525, 0.766, 15.865], [7.15, 8.118, 13.824], [6.058, 4.814, 18.225], [7.442, 8.921, 11.968], [9.02, 4.704, 17.892], [5.784, 9.92, 18.385], [3.983, 3.222, 14.996], [8.036, 8.34, 15.28], [2.808, 5.03, 17.999], [0.822, 1.554, 19.795], [3.765, 1.762, 19.804], [2.515, 0.589, 16.338], [2.78, 8.472, 13.846], [2.312, 7.055, 14.644], [2.832, 4.639, 14.648], [0.36, 7.274, 16.798]]}, "run_times": ["melt and quench of 2 cells with the learned potential PET-MAD, 64 runs (168 atoms): 2,061 to 5,232 s each on 4 vCPUs (AMD EPYC, Intel Xeon).", "r²SCAN relaxation, 128 runs (168 atoms): 105 to 713 s each on 16 vCPUs (AMD EPYC, Intel Xeon).", "HSE06 single point, 3 runs (168 atoms): 410 to 518 s each on 16 vCPUs (AMD EPYC)."]}